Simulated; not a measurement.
{"formula": "Cu4InGe", "space_group": "F-43m", "property": "electric field gradients and quadrupole couplings", "method": {"name": "r²SCAN", "program": "dft", "known_error": "In our tests on 74 crystals, 83 quadrupole couplings of various elements lay typically 10% from the measured ones, and within 25% four times in five, though small ones can be far off."}, "notes": ["The gradients are for atoms at rest. Vzz is the tensor's principal value of largest size. A coupling is the size of eQVzz/h, for the isotope's tabulated quadrupole moment Q (Stone, IAEA, INDC(NDS)-0833, 2021).", "Spin–orbit coupling is left out, which can move the gradients at and beside In. In our tests it moved some heavy elements' by next to nothing, and Bi's in Bi₂Se₃ by over half."], "structure": {"cell": {"a": 6.984}, "sites": [["Cu", "16e", 0.625, 0.625, 0.625], ["In", "4a", 0, 0, 0], ["Ge", "4c", 0.25, 0.25, 0.25]], "relaxed_in": "r²SCAN", "starting_structure": "a calculated one from the Alexandria database"}, "values": {"sites": {"Cu": {"Vzz_1e21_V_per_m2": -6.65, "asymmetry": 0.0, "Vzz_axis": "along ⟨111⟩", "isotope": "63Cu", "quadrupole_coupling_size_MHz": 35.4, "highest_NQR_line_MHz": 17.7}, "In": {"Vzz_1e21_V_per_m2": 0.0}, "Ge": {"Vzz_1e21_V_per_m2": 0.0}}}, "ground_state": {"method": "r²SCAN", "program": "dft", "energy_above_hull_meV_per_atom": 115, "magnetic_order": "none"}, "notes_on_the_results": {"notes": ["Among the atoms of Cu, Vzz lies along 4 different directions.", "By Löwdin's projections, Cu's d orbitals hold 9.77 electrons, and dxy + dx²−y² − (dxz + dyz)/2 − dz² is 0.00, with z along the axis of Vzz. These counts move charge from anions to cations, so they compare only between sites with like neighbours, and to about 0.03 electron. A positive imbalance makes Vzz more positive, but uneven p orbitals, which aren't counted, often outweigh it."]}, "run_times": {"this_property": ["r²SCAN single point with electric field gradients, 2 runs (6 atoms): 22 s (13×13×13 k-mesh) and 41 s (17×17×17 k-mesh) on 4 vCPUs (Intel Xeon).", "r²SCAN single point (6 atoms, 1,024 k-points): 24 s on 4 vCPUs (Intel Xeon).", "Together these used 5.8 vCPU-minutes."]}}